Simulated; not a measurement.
{"formula": "UVN2", "space_group": "Pnma", "property": "altermagnetism and spin splitting", "method": {"name": "r²SCAN", "program": "The DFT code and BoltzTraP2 26.3.1", "known_error": "Its classing of a given order agreed with a second analysis for all 137 antiferromagnets in our tests, and r²SCAN overstated the largest splitting by 40% in the one metal that we set against photoemission (Yang et al., arXiv:2405.12575)."}, "notes": ["In the calculated order, spins are opposed in all of the V–V pairs at 2.72 Å and in none of the U–U pairs at 3.14 Å. The real crystal's pattern can be another.", "A mean splitting is over a k-mesh with points where symmetry allows no splitting, which in our tests made it typically 5% too low, and can hide most of a small one.", "The remaining notes are on the crystal's structure and ground state.", "A partly filled 5f shell has several states in r²SCAN, and a calculation can end in one that is up to 0.1 eV per atom above the lowest, with another gap and another ranking of the magnetic orders. In our tests, r²SCAN's volumes for metals with moments on uranium ran from 4% too small to 7% too large. In our tests against measurement, r²SCAN bound U₂N₃ too strongly, by 0.12 to 0.15 eV per atom, though it had UN's formation energy right.", "The moments on uranium are the spins alone, without the orbital moment, which opposes the spin and is usually as large or larger. The real moments on uranium, and their order, may be quite different, and in many such metals they vanish.", "DFT can miss strong correlation in the 5f bands of uranium, so the real states at the Fermi level may be quite different.", "r²SCAN can give a metal moments that are too large, or that the real one lacks, and can choose the wrong order."], "caution": "The crystal's structure or ground state is in some doubt; see the notes after the results.", "structure": {"cell": {"a": 5.499, "b": 3.142, "c": 10.695}, "sites": [["U", "4c", 0.0757, 0.25, 0.1444], ["V", "4c", 0.4301, 0.25, 0.9024], ["N", "4c", 0.1699, 0.25, 0.7534], ["N", "4c", 0.2408, 0.25, 0.4919]], "relaxed_in": "r²SCAN", "starting_structure": "a measured one from the Crystallography Open Database"}, "values": {"is_altermagnet": true, "largest_spin_moment_within_a_sphere_μB": 1.14, "wave_type": "d", "mean_splitting_in_the_top_1_eV_of_filled_states_eV": 0.024, "mean_splitting_in_the_bottom_1_eV_of_empty_states_eV": 0.017, "largest_splitting_in_those_filled_states_eV": 0.178, "largest_spin_polarisation_of_a_current_percent": 15, "is_clearly_below_other_sorts_of_order": false, "best_other_order_less_best_altermagnet_meV_per_magnetic_atom": null}, "ground_state": {"method": "r²SCAN", "program": "dft", "energy_above_hull_meV_per_atom": 0, "magnetic_order": "antiferromagnetic", "kind_of_order_is_decided_in_this_method": false}, "notes_on_the_results": {"notes": ["It is an altermagnet, of d-wave type. No translation or inversion takes one spin's atoms to the other's, but a twofold screw rotation does. So the two spins' bands are split, with a sign that changes across two surfaces through Γ. Of the orders that were searched, the best that isn't an altermagnet came out no higher than it. That compares the best order of each sort on the structure and k-points of the search's rougher runs, and so leaves out what each gains by relaxing. An order that alternates from cell to cell is no altermagnet. For each of the 7 distinct ways to double the cell, the one that is most like this order was also run, with no atom moved from this order's own relaxed structure. The lowest of those, which alternates across the (001) planes, lies 7.7 meV per U or V atom higher.", "The splittings leave out spin–orbit coupling, and are between each band and the same band of the other spin at its k-point. The largest splitting found in the top 1 eV of the filled states is 0.18 eV, between −0.46 and −0.28 eV from the Fermi level, at a point near k = (0.25, 0.41, 0.25). Bands are paired in order of energy, which understates a splitting where they cross. By BoltzTraP2, at 300 K and with one relaxation time for both spins, a current is polarised by up to 15%, one way roughly along [3 0 1] and the other way roughly along [3 0 −1]. Here k is in the reciprocal axes of the conventional cell.", "The remaining notes are on the crystal's structure and ground state.", "The magnetic order is undecided, since the lowest states are too close to rank with confidence."]}, "run_times": {"this_property": ["BoltzTraP2, band interpolation and Boltzmann transport for one spin (16 atoms, 14 bands, 300 irreducible k-points): 3 s on 16 vCPUs (Intel Xeon).", "r²SCAN single point, 8 runs (spin-polarised): from 2.5 min (16 atoms, 192 k-points) to 7.4 min (32 atoms, 96 k-points) on 16 vCPUs (AMD EPYC), summing to 40 min.", "Together these used 11 vCPU-hours."]}}